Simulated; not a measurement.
{"formula": "Y4Fe4Al", "space_group": "C2/m", "property": "electric field gradients and quadrupole couplings", "method": {"name": "r²SCAN", "program": "dft", "known_error": "In our tests on 74 crystals, none a known magnet or with a U, 83 quadrupole couplings lay typically 10% from the measured ones, but small ones can be far off, and in four salts with nearly degenerate d orbitals Fe's Mössbauer splittings were mostly 1.6 to 3 times too large."}, "notes": ["The gradients are for atoms at rest. Vzz is the tensor's principal value of largest size. A coupling is the size of eQVzz/h, for the isotope's tabulated quadrupole moment Q (Stone, IAEA, INDC(NDS)-0833, 2021). A site's number counts its element's sites in the structure's order.", "The gradients are those of the magnetic state, whose order, uneven filling of the orbitals or slight distortion can give a site a gradient or an asymmetry that the structure's symmetry forbids. Where it makes a site's atoms differ, the largest is given. An NQR line leaves out the hyperfine field of that order, which would split it.", "The remaining notes are on the crystal's structure and ground state.", "r²SCAN puts the magnetic metals Cr, Fe and Co too low in energy beside many of their compounds, so one that has been made can seem unstable, most of all where that element is among its competing phases.", "r²SCAN can give a metal moments that are too large, or that the real one lacks, and can choose the wrong order."], "caution": "Some of these results are doubtful; see the notes after them.", "values": {"sites": {"Y1": {"Vzz_1e21_V_per_m2": -2.92, "asymmetry": 0.86}, "Y2": {"Vzz_1e21_V_per_m2": 5.02, "asymmetry": 0.58}, "Fe1": {"Vzz_1e21_V_per_m2": 5.91, "asymmetry": 0.36}, "Fe2": {"Vzz_1e21_V_per_m2": 3.89, "asymmetry": 0.91}, "Al": {"Vzz_1e21_V_per_m2": 3.26, "asymmetry": 0.31, "Vzz_axis": "at 89° to its shortest bond (to Fe)", "isotope": "27Al", "quadrupole_coupling_size_MHz": 11.6, "highest_NQR_line_MHz": 3.41}}}, "structure": {"cell": {"a": 10.561, "b": 4.217, "c": 9.021, "beta": 110.01}, "sites": [["Y", "4i", 0.112, 0, 0.3814], ["Y", "4i", 0.2377, 0, 0.8406], ["Fe", "4i", 0.4102, 0, 0.3809], ["Fe", "4i", 0.4693, 0, 0.1398], ["Al", "2a", 0, 0, 0]], "relaxed_in": "r²SCAN", "starting_structure": "a calculated one from the Open Quantum Materials Database"}, "ground_state": {"method": "r²SCAN", "program": "dft", "energy_above_hull_meV_per_atom": 124, "magnetic_order": "antiferromagnetic"}, "notes_on_the_results": {"notes": ["By Löwdin's projections, Al's p orbital along the axis of Vzz holds 0.84 electrons, and the two across it 0.94 each on average. These counts move charge from anions to cations, so they compare only between sites with like neighbours, and to about 0.03 electron. In our tests an imbalance of under 0.2 electron followed the gradient poorly.", "At Y1, Y2, Fe1 and Fe2, a coarser mesh of k-points may change the gradient by up to a quarter, or by 0.04 × 10²¹ V/m² where it is small.", "Where the asymmetry is near 1, Vzz's sign and axis say little."]}, "run_times": {"this_property": ["r²SCAN single point with electric field gradients, 2 runs (18 atoms, spin-polarised): 55 s (240 k-points) and 1.7 min (546 k-points) on 16 vCPUs (AMD EPYC).", "r²SCAN single point (18 atoms, 288 k-points, spin-polarised): 87 s on 16 vCPUs (AMD EPYC).", "Together these used 65 vCPU-minutes."]}}